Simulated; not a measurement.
{"formula": "Zr2PtP", "space_group": "P2_1/m", "property": "relaxed structure and formation energy", "method": {"name": "r²SCAN", "program": "dft", "known_error": "On compounds other than oxides and halides in our tests, it missed measured formation enthalpies by 0.06 eV per atom and volumes by 1.6% on average. Its competing phases and elements may have used any of our builds. Put on one zero, their energies agreed within 0.13 meV per atom in nine of ten, but about one magnetic run in fifty ended in another state."}, "notes": ["A learned potential took the relaxation's first steps, and DFT finished it. No distortion of lower symmetry was looked for, except any that an order of spins or orbitals brings, so the crystal may be unstable against one.", "The values with spin–orbit coupling rest on a further run, with no atom moved. All the others leave it out.", "The hull is built from a list of measured and predicted phases of these elements, in the same method. Most of those were relaxed by a learned potential and then loosely by DFT, which in a few left the potential's cell as it was.", "In our tests the cohesive energies of 22 transition metals missed by 0.4 eV per atom on average, and a compound carries its elements' errors in proportion.", "The states at the Fermi level are averaged over about 0.1 eV.", "A label such as Zr1 counts that element's sites, in the structure's order.", "The formation energy is relative to ω-Zr (lower in r²SCAN than its usual form), fcc Pt and black P (measured enthalpies usually start from red P or else from white P, which lies higher).", "Our list of phases has no other structure of this formula, so none was compared."], "structure": {"cell": {"a": 5.382, "b": 3.759, "c": 7.7, "beta": 109.77}, "sites": [["Zr", "2e", 0.2159, 0.25, 0.4204], ["Zr", "2e", 0.7227, 0.25, 0.9332], ["Pt", "2e", 0.6364, 0.25, 0.2982], ["P", "2e", 0.1229, 0.25, 0.7978]], "relaxed_in": "r²SCAN", "before_relaxation": {"source": "a calculated one from the Alexandria database", "space_group": "P2_1/m", "cell": {"a": 5.409, "b": 3.773, "c": 7.716, "beta": 109.95}, "sites": [["Zr", "2e", 0.2154, 0.25, 0.4189], ["Zr", "2e", 0.7256, 0.25, 0.933], ["Pt", "2e", 0.6365, 0.25, 0.2969], ["P", "2e", 0.1236, 0.25, 0.7967]]}}, "values": {"formation_energy_eV_per_atom": -1.294, "energy_above_hull_meV_per_atom": 88, "cohesive_energy_eV_per_atom": 6.41, "band_gap_eV": 0.0, "states_at_fermi_level_per_eV_per_atom": 0.43, "unenhanced_sommerfeld_coefficient_mJ_per_K2_per_mol_of_atoms": 1.01, "density_g_per_cm3": 9.26, "volume_Å3_per_atom": 18.32, "magnetic_order": "none", "formation_energy_with_spin_orbit_eV_per_atom": -1.294, "band_gap_with_spin_orbit_eV": 0.0, "states_at_fermi_level_with_spin_orbit_per_eV_per_atom": 0.43, "dimensions_of_bonding": 3, "is_polar": false, "nearest_neighbours_Å": {"Pt–P": 2.53, "Zr–P": 2.69, "Zr–Pt": 2.73}, "neighbours": {"Zr1": "4 Pt (1 at 2.73, 2 at 2.77 and 1 at 2.94 Å), 3 P (2 at 2.76 and 1 at 3.11 Å) and 9 Zr at 3.42 to 3.79 Å", "Zr2": "4 P (1 at 2.69, 2 at 2.71 and 1 at 3.04 Å), 3 Pt (2 at 2.85 and 1 at 3.00 Å) and 9 Zr at 3.38 to 3.79 Å", "Pt": "2 P at 2.53 Å and 7 Zr at 2.73 to 3.00 Å", "P": "2 Pt at 2.53 Å and 7 Zr at 2.69 to 3.11 Å"}, "shortest_distances_of_other_pairs_Å": {"Pt–Pt": 3.76}, "lowest_mixture_of_other_formulas": [{"formula": "ZrP", "space_group": "P6_3/mmc", "share_of_atoms": 0.5, "formation_energy_eV_per_atom": -1.557, "structure_is_from": "the Materials Project"}, {"formula": "ZrPt", "space_group": "Cmcm", "share_of_atoms": 0.5, "formation_energy_eV_per_atom": -1.207, "structure_is_from": "the Materials Project"}], "energy_above_that_mixture_meV_per_atom": 88}, "notes_on_the_results": {"notes": ["Through its 3 P, Zr1 shares edges with 3 Zr, and corners with 12 Zr (Zr–P–Zr 78 to 155°). Through its 4 P, Zr2 shares edges with 5 Zr, and corners with 14 Zr (Zr–P–Zr 78 to 155°). That count leaves out Pt.", "The relaxed crystal is itself among the listed phases, one built by analogy with a form of Zr₂NiP.", "No lower state came from starting with parallel or opposed spins."]}, "run_times": {"relaxation_and_ground_state": ["The learned potential PET-MAD, first guess at the structure, which DFT may not use (8 atoms): 11 s on 4 vCPUs (AMD EPYC).", "r²SCAN single point, 8 runs (8 atoms): from 10 s to 38 s (both of those: 240 k-points, spin-polarised, light settings) on 4 vCPUs, summing to 2.7 min.", "r²SCAN single point, 5 runs: from 5 s (8 atoms, 630 k-points) to 27 s (16 atoms, 120 k-points, spin-polarised, light settings) on 16 vCPUs, summing to 76 s.", "r²SCAN relaxation, 2 runs (8 atoms): 17 s (270 k-points, 8 steps) and 25 s (630 k-points, 5 steps) on 16 vCPUs (Intel Xeon).", "r²SCAN single point with band energies (8 atoms, 288 k-points, bands at 416 k-points): 19 s on 16 vCPUs (Intel Xeon).", "r²SCAN single point with density of states (8 atoms, 150 k-points, 1,200-point k-mesh for the density of states): 6 s on 16 vCPUs (Intel Xeon).", "r²SCAN+SOC single point with density of states (8 atoms, 150 k-points, 1,200-point k-mesh for the density of states): 2.0 min on 16 vCPUs (Intel Xeon).", "Together these used 81 vCPU-minutes."]}}